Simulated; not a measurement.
{"formula": "BaMg2Zn6", "space_group": "Immm", "property": "Bader charges", "method": {"name": "r²SCAN, with Bader's analysis of the density", "program": "our DFT code", "known_error": "In our tests on over 100 crystals, our DFT code's and VASP's mean charges of an element differed by 0.01 e in the median, and by about 0.3 e at most, in perchlorates, where our DFT code's match a calculation with all the electrons."}, "notes": ["Sites are numbered by element in the order of the structure's list, and are given only where an element's atoms differ by 0.05 e or more.", "A Bader charge is not an oxidation state: in a salt it's usually smaller, and in an alloy it also counts how the atoms share the space.", "Our own script averages the atoms' charges, and gives any maximum of the density on a bond between two like atoms of a non-metal or metalloid to those atoms.", "Electrons between the atoms, as in an electride, count as an atom's unless the density has a maximum there."], "values": {"mean_charges_e": {"Ba": 1.26, "Mg": 1.5, "Zn": -0.71}, "charges_of_unlike_sites_e": {"Zn1": -0.8, "Zn2": -0.67}, "mean_basin_volumes_Å3": {"Ba": 29.7, "Mg": 7.3, "Zn": 24.7}}, "structure": {"cell": {"a": 4.485, "b": 7.537, "c": 11.372}, "sites": [["Ba", "2a", 0, 0, 0], ["Mg", "4j", 0.5, 0, 0.3573], ["Zn", "4h", 0, 0.1638, 0.5], ["Zn", "8l", 0, 0.1926, 0.2835]], "relaxed_in": "r²SCAN", "starting_structure": "a calculated one from the Alexandria database"}, "ground_state": {"method": "r²SCAN", "program": "our DFT code", "energy_above_hull_meV_per_atom": 84, "magnetic_order": "none"}, "run_times": {"this_property": ["Our DFT code, r²SCAN single point with Bader charges (9 atoms, 540 k-points): 33 s on 4 vCPUs (AMD EPYC)."]}}